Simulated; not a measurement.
{"formula": "ScCu4Ga2", "space_group": "R-3m", "property": "Bader charges", "method": {"name": "r²SCAN, with Bader's analysis of the density", "program": "our DFT code", "known_error": "In our tests on over 100 crystals, our DFT code's and VASP's mean charges of an element differed by 0.01 e in the median, and by about 0.3 e at most, in perchlorates, where our DFT code's match a calculation with all the electrons."}, "notes": ["Sites are numbered by element in the order of the structure's list, and are given only where an element's atoms differ by 0.05 e or more.", "A Bader charge is not an oxidation state: in a salt it's usually smaller, and in an alloy it also counts how the atoms share the space.", "Our own script averages the atoms' charges, and gives any maximum of the density on a bond between two like atoms of a non-metal or metalloid to those atoms.", "Electrons between the atoms, as in an electride, count as an atom's unless the density has a maximum there."], "structure": {"cell": {"a": 4.079, "c": 20.987}, "sites": [["Sc", "3a", 0, 0, 0], ["Cu", "6c", 0, 0, 0.1395], ["Cu", "6c", 0, 0, 0.438], ["Ga", "6c", 0, 0, 0.257]], "relaxed_in": "r²SCAN", "starting_structure": "a calculated one from the Alexandria database"}, "values": {"mean_charges_e": {"Sc": 1.54, "Cu": -0.19, "Ga": -0.38}, "charges_of_unlike_sites_e": {"Cu1": -0.14, "Cu2": -0.25}, "mean_basin_volumes_Å3": {"Sc": 11.9, "Cu": 13.2, "Ga": 18.1}}, "ground_state": {"method": "r²SCAN", "program": "our DFT code", "energy_above_hull_meV_per_atom": 74, "magnetic_order": "none"}, "run_times": {"this_property": ["Our DFT code, r²SCAN single point with Bader charges (7 atoms, 864 k-points): 23 s on 4 vCPUs (AMD EPYC)."]}}